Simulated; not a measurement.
{"film": "amorphous In–Sn–Zn oxide (In:Sn:Zn = 4:1:1)", "defect": "an oxygen vacancy", "series": "Oxygen vacancies in amorphous In–Sn–Zn oxide (In:Sn:Zn = 4:1:1), from site to site", "method": "Plane-wave PAW DFT in our DFT code, at the one k-point (¼, ¼, ¼) and at the film's own fixed lattice. r²SCAN found the structures, with the middle of a smooth cutoff at 330 eV in the searches and then at 540 eV. HSE06, DD-PBE0 and HISS are single points at those structures, at 510 eV. DD-PBE0 has 1/ε∞ = 0.248 of exact exchange, by the film's calculated ε∞, and HISS is a double range-separated hybrid. An even number of electrons was relaxed without spin, and then tested for a lower magnetic state in r²SCAN, but in the hybrids only at saddles with a narrow gap. \"HSE06, relaxed\" is no single point, but has each structure converged again in HSE06. At each charge DFT relaxed starting structures about the site, and for a full shell that stayed there a learned potential proposed more. The lowest form at the site was taken, which needn't be the lowest in the cell. Where hops were searched, it then settled, step by step, into any lower minimum that it reaches with its electrons kept, either over less than 0.2 eV or, if that minimum is no hop away, by a way no higher than its lowest hop. Values are for the settled form unless they say otherwise. A vacancy lies at that O site of the perfect film which is left over when all O are matched to those by the least movement, so it can move while trapped electrons stay on some of the same metals. An ionised one often settles at another site, and its main level then includes that move. Annealing, which wasn't done, would let an ionised one find lower sites and the glass close up further about it, and so raise its levels. Where no other start held two electrons, some moved metals or an O by 1 to 3 Å to make room for them, and how fast such a form arises is unknown. A formation energy has the Fermi level at the conduction edge, counts O from ½O₂ and H from ½H₂ at rest, and has Kumagai and Oba's correction for a charge's images. A level (q/q′) is the Fermi level at which those charges tie. Levels are counted from the same method's conduction edge in the perfect cell, with its atoms at rest, so a negative one is in the gap and a positive one in the band. That edge is at Γ, from a 2×2×2 mesh. Electrons that spread over more than a quarter of the atoms are the band's, and give no value. Atoms' shares and charges, lengths and harmonic wavenumbers are r²SCAN's. A free energy adds the ideal gas and three modes for each atom that comes or goes, and no other change in the film's vibrations or edges. To see whether the glass itself had relaxed, each full shell's form was undone, with any missing O put back in the best of up to 25 holes. A form one hop away wasn't, and may include such a gain. It's the end of one of the lowest few hops, and others may end lower. A metal counts as bonded to O and to H within 2.65 and 2.45 Å for In, 2.6 and 2.35 Å for Sn and 2.5 and 2.25 Å for Zn. A bond to O is broken or made if it passes that by 0.15 Å on both sides. Coordinates are in Å from the O, the vacant site, the H or the middle of two H.", "film's_making": "The film is modelled by 6 cubic and periodic cells of 150 atoms, with no surface and no hydrogen of their own. They're fully oxidised (In at +3, Sn at +4, Zn at +2), so no cation dopes them, and they have no carriers. A learned potential cooled each from a melt, at 30 K/ps from 1,900 to 700 K, at no pressure. Its cations began mixed at random, and cells so small can't show whether they would separate. r²SCAN relaxed the cells to zero pressure, though a cube keeps a shear stress, mostly of 1 to 2 GPa, and aged them: it put a vacancy (neutral, and +2) or a proton at each O, or a hydride beside each metal atom, relaxed, undid that and relaxed again, and kept forms that were over 0.04 eV lower with no O–O or metal–metal bond. A wider search can still find lower ones. A sputtered or ALD film isn't made so, and its structure may differ.", "known_errors": "A random sample of defects was repeated, across some tens of amorphous oxides of In or Sn with various other cations. At the same structures, 34 r²SCAN levels differed in VASP by 0.03 eV, and 70 formation energies by 0.05 (root mean squares; 2 and 4% of the gap). From each method's conduction edge, 136 levels lay on average 0.53 eV higher in r²SCAN than in the RPA with G₀W₀'s edge, and 0.38 higher in HSE06 (20 and 14% of G₀W₀'s gap). DD-PBE0's and HISS's differed from the RPA's by 2 and 4% of it (root mean squares), though their gaps are 19 and 23% wider. None of those was a one-electron level, or that of a hydroxyl's own search. The following tests are of the same methods in amorphous In–Ga–Zn oxides, and not in this film. At 34 sites r²SCAN's search was repeated with twice the effort and another seed. Of their 60 forms, 49 kept their energy within 0.05 eV. Seven came out lower, by up to 0.4 eV (about 30% of r²SCAN's gap), and four higher, by up to 0.75. Forms in five compositions were relaxed again in cells eight times as large, in r²SCAN at the lower cutoff and with no new search. Some bare vacancies then gave their electrons to the band, and fell by 0.4 to 1.5 eV (30% of r²SCAN's gap or more), so the small cell can hold forms that a film wouldn't. They were all three neutral ones whose filled level lay within 0.3 eV of the conduction edge, three of 13 from there to 0.7, and seven of nine at +1 within 0.6, but none of 13 deeper forms. With electrons kept at the defect, 39 levels moved by 0.05 eV (root mean square; 4% of that gap), and 81 formation energies by 0.06, but 20 others, in which more than five atoms move over 0.5 Å, by 0.18 (15%). Where the ionised vacancy barely stays at its site, how far it settles depends on the search. ", "lab_check": "Nothing that this method gives for defects in this film has been checked against measurements. Against six measured amorphous oxides with Sn or Mg, HSE06's gaps were on average 31% too narrow, and HISS's and DD-PBE0's 12 and 15% off (root mean squares). What follows is of the same method in oxides of In, Ga and Zn alone. We found no measured thermodynamic level or formation energy of this defect in an amorphous film, so those and their trends with composition are unchecked. In crystalline ZnO, each method makes the vacancy deep, with no stable +1 charge, as is observed. Its filled level's depth there was 32% (1.0 eV) less than its absorption peak's energy in HSE06, which misses our bar of 0.8 eV, and 9 to 11% less in DD-PBE0 and HISS. With no bar set, 53 neutral vacancies' filled levels in amorphous InGaZnO₄ were compared with the mean optical depths of states in two sorts of transistor, which were put down to vacancies only by comparison with DFT. On average HSE06's were 17 and 31% too shallow, DD-PBE0's 36 and 13% too deep, and HISS's within 15%. HSE06's gap of amorphous InGaZnO₄ is 21% under measured ones, and DD-PBE0's and HISS's are 8 to 9% over.", "cell": {"atoms": "In40 Sn10 Zn10 O90", "side_Å": 12.47, "film's_density_g/cm³": 6.72}, "site": "cell 2, site 140 (In2SnZn), an O that was chosen at random, apart from its cell's others", "that_O_in_the_perfect_film": {"its_metals_(and_how_many_O_each_has)": "Zn at 2.06 Å (4 O), Sn at 2.07 Å (6 O), In at 2.31 Å (6 O), In at 2.48 Å (6 O)", "Bader_charge_e": -1.28, "electron's_potential_energy_over_the_mean_at_O_eV": -0.12, "atoms_within_3.5_Å_xyz": "O 0.00 0.00 0.00; Zn -0.13 1.51 -1.40; Sn -0.79 0.60 1.81; In -0.95 -1.80 -1.09; In 2.30 -0.92 0.15; O -1.22 2.32 0.85; O 1.27 -2.26 -1.02; O 1.70 2.19 -1.23; O 0.94 1.40 2.59; O -2.50 -0.49 -1.81; O 1.82 -1.55 2.11; O -1.07 -1.17 2.77; O -3.01 0.50 1.35; O -0.04 -1.38 -3.10; O -2.62 -2.22 0.33"}, "cell's_gap_eV": {"r²SCAN": 0.93, "HSE06": 1.94, "DD-PBE0": 2.61, "HISS": 2.82, "HSE06, relaxed": 2.02}, "calculated_static_permittivity_in_the_correction": 15.4, "charges": [{"charge": "+2", "starting_structures": "30, of which 14 went to another place or bonding", "has_settled_at_another_O_site": {"its_metals_(and_how_many_O_each_has)": "Zn at 2.06 Å (5 O), In at 2.07 Å (6 O), In at 2.16 Å (6 O)", "Bader_charge_e": -1.29, "electron's_potential_energy_over_the_mean_at_O_eV": 0.95}, "from_the_chosen_site_Å": 3.13, "film's_change": {"furthest_move": "O by 2.90 Å", "move_over_0.5_Å": "2 O and 2 In", "bonds_broken": "4 In–O and 1 Zn–O", "bonds_made": "4 In–O, 1 Sn–O and 1 Zn–O"}, "atoms_within_3.5_Å_xyz": "O -0.70 0.42 -2.26; Zn -0.46 2.24 -0.94; In 1.82 -1.42 0.92; O 0.00 -1.61 2.05; O 1.43 2.00 -1.33; O 2.44 -0.83 -1.13; In -1.86 -0.55 2.09; Sn 1.12 -0.68 -2.60; O 2.30 0.51 1.71; O -1.31 2.50 0.76; O -2.53 -1.53 0.15; O -0.13 -2.18 -2.08; In -2.04 -1.29 -1.89; Zn 2.36 2.02 0.39; O -0.55 0.93 3.17", "of_which_the_images'_correction_in_r²SCAN_eV": 0.31}, {"charge": "+1", "starting_structures": "4, of which 4 gave electrons to the conduction band", "no_form": "r²SCAN found none here, and the hybrids weren't tried."}, {"charge": "0", "starting_structures": "35, of which 10 gave electrons to the conduction band", "trapped_electrons": {"of_the_highest_filled_level": "Sn with 5 O has 30% (and gains 0.93 e)"}, "film's_change": {"furthest_move": "In by 0.84 Å", "move_over_0.5_Å": "1 In", "bonds_broken": "2 In–O", "bonds_made": "2 In–O"}, "atoms_within_3.5_Å_xyz": "Sn -0.62 0.45 1.68; Zn -0.25 1.88 -1.48; In -1.03 -1.86 -1.16; O 1.16 -2.00 -0.92; O -1.17 2.23 0.56; In 2.62 -1.05 0.24; O 1.65 2.12 -1.12; O -2.44 -0.37 -1.61; O 1.13 1.50 2.48; O 1.82 -1.52 2.13; O -1.21 -1.25 2.86; O -0.08 -1.35 -3.11; O -3.11 0.47 1.30", "trapped_electrons'_Kohn–Sham_level_eV": {"r²SCAN": -0.16, "HSE06": -0.59, "DD-PBE0": -1.21, "HISS": -1.01, "HSE06, relaxed": -0.79}}], "notes": ["At charge 0, in r²SCAN, the highest filled level lies over the conduction edge or within 0.3 eV of it, so in a larger cell the band may take its electrons.", "At charge 0, r²SCAN's search found a way under 0.2 eV high on which it gives electrons to the conduction band.", "At charge +2, a plain relaxation, as the O left it, took the vacancy to another site, and lower than its form at the chosen site settled, so it settled from there instead."], "note_on_the_runs": "A run of rough relaxations has up to four, with the time of all and the steps of the longest.", "run_times": ["rough r²SCAN relaxations of a search, in our DFT code, 44 runs (149 to 150 atoms): 56 to 1,394 s each on 4 vCPUs (AMD EPYC, AMD EPYC 9755, Intel Xeon).", "relaxations with a learned potential, and not DFT, 2 runs (149 atoms): 5 to 6 s each on one shared H100.", "r²SCAN relaxation and single point, in our DFT code, 6 runs (149 to 150 atoms): 165 to 397 s each on 8 vCPUs (AMD EPYC, AMD EPYC 9755, Intel Xeon).", "single points in HSE06, DD-PBE0, HISS, with the search for lower states, in our DFT code, 4 runs (149 to 150 atoms): 36 to 50 s each on one H100.", "HSE06 relaxation and single point, in our DFT code, 4 runs (149 to 150 atoms): 20 to 21 s each on one H100.", "the molecule O₂ in each method, in our DFT code (2 atoms): 44 s on one H200.", "r²SCAN force constants by finite differences, in our DFT code (150 atoms): 202 s on 8 vCPUs (AMD EPYC 9755).", "single points in r²SCAN, HSE06, DD-PBE0, HISS, with the search for lower states, in our DFT code (150 atoms): 122 s on one H100.", "single points in HSE06, with the search for lower states, in our DFT code (150 atoms): 40 s on one H100."]}